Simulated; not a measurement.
{"material": "amorphous Hf₅₇Ta₂₂Nb₁₃Al₈ oxide", "family": "amorphous high-κ oxides", "design": {"base": "Hf", "second": "Ta", "second_percent": 22, "third": "Nb", "third_percent": 13, "fourth": "Al", "fourth_percent": 8, "nitrogen": 0}, "nominal_atomic_percent": {"Al": 2.55, "Hf": 18.18, "Nb": 4.15, "O": 68.1, "Ta": 7.02}, "method": "One cell of this glass, which learned potentials quenched from the melt and DFT then relaxed. One cell's values scatter about the glass's. Springs kept the hot anions from pairing. So fast a quench leaves more disorder than a real glass has, and the composition may really crystallise or unmix. VASP then calculated the cells in r²SCAN+rVV10 at one k-point, without spin. A cell counts as relaxed if no force is over 0.15 eV/Å. A learned potential proposes how the ions follow a strain or a field, and directions in which it slides are pinned. That can leave one cell's modulus a fifth too high. The moduli are Voigt's averages, an upper bound. Neighbours are counted within 1.32 times the cation's usual distance to its three nearest anions, and their means are over the cations. The mean bond length averages each kind of bond's median. The formation energy is from the elements' crystals and molecules, whose runs had their own cutoff and k-meshes, with no correction. The electrons' responses are plain r²SCAN's. The spectrum is of independent electrons on a finer mesh, with the empty bands raised by HSE06's shift. Tauc's line is fitted where α is 30,000 to 200,000 per cm, and no gap is given where it ends well below the cells' lowest transitions. The index is at 633 nm, from ε∞ in a finite field, with that spectrum's dispersion.", "check_against_measurements": {"summary": "Against measurements on dense films and bulk glasses of oxides and oxynitrides, this method's mean error, and its root-mean-square error in a change, were: density 1% low and 5% (45 cases); Young's modulus 18% low and 21% (29 cases); index 1% high and 3% (34 cases); dielectric constant κ 3% low and 37% (76 cases); Tauc gap 13% low and 23% (31 cases, and 1 with no value). Over amorphous materials of all sorts, they were 1% high and 2% for 50 bond lengths, and 1% high and 13% for 53 coordination numbers. No formation energy or thermal conductivity was compared.", "properties": {"density": {"bar": "met", "least_change_taken_as_resolved": "12%"}, "Young's modulus": {"bar": "missed, with an error in a change of 21% (23% among films), against a bar of 11% and 64% for predicting no change", "least_change_taken_as_resolved": "26%"}, "refractive index": {"bar": "missed, with an error in a change of 4.1% among films, against a bar of 3.5% and 19% for predicting no change", "least_change_taken_as_resolved": "7%"}, "dielectric constant κ": {"bar": "missed, with an error in a change of 37% (45% among films), against a bar of 15% and 90% for predicting no change", "least_change_taken_as_resolved": "57%"}, "Tauc gap": {"bar": "missed, with an error in a change of 23%, against a bar of 9% and 39% for predicting no change", "least_change_taken_as_resolved": "26%"}, "mean bond length": {"bar": "missed, with an error in a change of 2.7% among films, against a bar of 2% and 22% for predicting no change", "least_change_taken_as_resolved": "4%"}, "mean coordination number": {"bar": "missed, with an error in a change of 13% (15% among films), against a bar of 10% and 69% for predicting no change", "least_change_taken_as_resolved": "17%"}}}, "atoms_in_the_cell": {"Al": 3, "Hf": 18, "Nb": 4, "O": 68, "Ta": 7}, "density_g_per_cm3": 7.733, "youngs_modulus_gpa": 100.419, "mean_coordination": 6.031, "mean_bond_length_angstrom": 2.04, "formation_energy_ev_per_atom": -3.374, "bulk_modulus_gpa": 108.517, "shear_modulus_gpa": 37.309, "failures": [], "structure_from_the_learned_potential": {"cubic_cell_side_angstrom": 10.906, "positions_angstrom": {"Al": [[9.386, 7.026, 7.606], [6.337, 6.385, 2.157], [5.336, 0.974, 5.783]], "Hf": [[4.117, 9.514, 1.454], [2.3, 9.633, 9.393], [9.112, 2.203, 10.884], [9.927, 5.319, 3.329], [0.117, 4.34, 8.552], [6.081, 1.431, 2.764], [4.722, 7.442, 4.562], [2.62, 6.321, 2.742], [2.935, 2.105, 6.895], [6.724, 4.317, 10.149], [9.9, 9.393, 10.249], [4.267, 4.251, 4.804], [3.53, 1.786, 10.174], [0.537, 2.671, 4.962], [0.228, 1.021, 8.034], [0.125, 8.763, 2.791], [6.068, 5.975, 7.45], [6.651, 0.289, 10.516]], "Nb": [[8.132, 7.403, 4.826], [3.491, 5.023, 9.115], [1.397, 6.515, 10.751], [9.133, 6.232, 0.402]], "O": [[5.231, 5.849, 9.615], [1.535, 7.576, 1.525], [0.787, 6.496, 3.694], [5.792, 10.672, 1.405], [2.123, 2.236, 0.684], [9.394, 8.302, 8.769], [3.178, 3.101, 8.576], [6.596, 7.612, 3.698], [2.477, 3.313, 5.332], [2.961, 4.213, 3.043], [2.87, 10.762, 0.15], [8.756, 0.229, 10.356], [6.813, 0.642, 6.636], [10.596, 6.107, 9.924], [3.703, 8.099, 2.918], [7.004, 9.269, 10.055], [4.447, 3.722, 10.462], [8.711, 4.24, 10.787], [0.083, 4.692, 5.183], [8.272, 9.333, 5.377], [6.022, 4.836, 1.202], [5.364, 3.285, 3.372], [7.491, 6.49, 10.286], [9.838, 1.456, 5.155], [10.668, 5.508, 1.44], [10.371, 2.468, 9.288], [0.928, 1.447, 3.39], [10.597, 7.326, 6.267], [4.692, 2.124, 1.298], [7.113, 2.298, 10.265], [1.302, 9.201, 4.424], [0.958, 8.333, 10.098], [0.7, 2.859, 7.143], [9.621, 8.048, 0.871], [7.744, 1.102, 4.09], [1.647, 4.64, 9.935], [7.98, 1.705, 1.769], [9.518, 7.659, 3.589], [4.787, 5.814, 3.071], [6.903, 4.396, 8.212], [2.749, 6.804, 9.424], [5.041, 0.676, 9.518], [9.575, 5.302, 7.786], [2.95, 10.731, 2.592], [3.833, 0.343, 6.433], [9.807, 10.406, 3.184], [7.805, 7.065, 6.737], [9.509, 0.158, 7.352], [5.584, 5.817, 5.495], [1.505, 5.437, 7.396], [4.12, 8.809, 10.357], [5.681, 7.68, 1.12], [9.998, 3.296, 3.385], [3.07, 5.549, 0.915], [3.994, 8.921, 5.554], [1.961, 9.197, 7.385], [5.631, 7.818, 8.143], [1.39, 0.774, 6.097], [0.428, 10.6, 9.507], [4.136, 5.158, 7.382], [5.242, 0.434, 4.151], [8.162, 5.953, 2.065], [2.347, 0.818, 8.617], [2.968, 6.257, 4.964], [4.808, 2.671, 6.037], [10.455, 1.569, 1.322], [8.419, 5.583, 4.652], [0.522, 10.065, 1.272]], "Ta": [[8.405, 0.203, 5.818], [2.409, 9.944, 5.777], [1.538, 0.747, 1.685], [1.062, 6.179, 5.76], [4.338, 4.0, 1.633], [5.818, 7.84, 10.029], [9.482, 1.336, 3.067]]}}, "structure_relaxed_by_dft": {"cubic_cell_side_angstrom": 10.894, "positions_angstrom": {"Al": [[9.378, 7.032, 7.608], [6.326, 6.383, 2.162], [5.331, 0.963, 5.782]], "Hf": [[4.095, 9.501, 1.458], [2.311, 9.633, 9.365], [9.103, 2.202, 10.867], [9.926, 5.324, 3.336], [0.123, 4.331, 8.545], [6.072, 1.423, 2.757], [4.717, 7.432, 4.562], [2.62, 6.308, 2.738], [2.935, 2.108, 6.891], [6.712, 4.297, 10.129], [9.918, 9.397, 10.265], [4.264, 4.241, 4.801], [3.52, 1.78, 10.176], [0.542, 2.681, 4.959], [0.237, 1.02, 8.021], [0.111, 8.741, 2.774], [6.074, 5.966, 7.438], [6.643, 0.282, 10.512]], "Nb": [[8.122, 7.394, 4.825], [3.484, 5.01, 9.084], [1.396, 6.518, 10.731], [9.11, 6.223, 0.398]], "O": [[5.229, 5.838, 9.589], [1.553, 7.575, 1.516], [0.792, 6.514, 3.698], [5.774, 10.65, 1.412], [2.121, 2.252, 0.705], [9.396, 8.283, 8.797], [3.144, 3.093, 8.584], [6.587, 7.595, 3.682], [2.479, 3.312, 5.323], [2.953, 4.211, 3.044], [2.842, 10.763, 0.16], [8.755, 0.227, 10.362], [6.799, 0.633, 6.645], [10.587, 6.092, 9.918], [3.704, 8.084, 2.917], [6.979, 9.262, 10.035], [4.441, 3.72, 10.438], [8.701, 4.24, 10.779], [0.098, 4.705, 5.175], [8.261, 9.317, 5.369], [6.014, 4.842, 1.189], [5.358, 3.276, 3.36], [7.481, 6.498, 10.262], [9.831, 1.457, 5.151], [10.668, 5.521, 1.444], [10.368, 2.463, 9.281], [0.924, 1.446, 3.389], [10.559, 7.33, 6.25], [4.695, 2.116, 1.279], [7.111, 2.289, 10.246], [1.287, 9.184, 4.412], [0.971, 8.328, 10.077], [0.71, 2.862, 7.133], [9.617, 8.038, 0.891], [7.731, 1.107, 4.094], [1.652, 4.639, 9.928], [7.966, 1.699, 1.765], [9.5, 7.64, 3.575], [4.781, 5.793, 3.067], [6.913, 4.385, 8.199], [2.764, 6.798, 9.414], [5.028, 0.67, 9.517], [9.577, 5.304, 7.78], [2.927, 10.713, 2.602], [3.824, 0.336, 6.424], [9.805, 10.396, 3.187], [7.795, 7.06, 6.742], [9.498, 0.16, 7.355], [5.586, 5.804, 5.485], [1.515, 5.435, 7.393], [4.102, 8.815, 10.342], [5.658, 7.666, 1.11], [9.997, 3.3, 3.382], [3.075, 5.537, 0.909], [3.986, 8.907, 5.552], [1.943, 9.182, 7.367], [5.594, 7.81, 8.121], [1.39, 0.783, 6.094], [0.442, 10.594, 9.494], [4.139, 5.119, 7.352], [5.239, 0.423, 4.15], [8.143, 5.941, 2.061], [2.356, 0.808, 8.605], [2.976, 6.241, 4.954], [4.806, 2.66, 6.031], [10.446, 1.559, 1.317], [8.417, 5.572, 4.66], [0.493, 10.041, 1.236]], "Ta": [[8.393, 0.204, 5.822], [2.405, 9.939, 5.758], [1.515, 0.745, 1.671], [1.071, 6.2, 5.758], [4.336, 4.002, 1.628], [5.795, 7.828, 10.011], [9.469, 1.342, 3.074]]}}, "run_times": ["melt and quench on the learned potential PET-MAD-S 1.6 (with VASP's single points, to correct its pressure), 6 runs (100 to 104 atoms): 5,969 to 7,683 s each on 4 vCPUs (AMD EPYC).", "r²SCAN+rVV10 relaxation in VASP, 6 runs (100 to 104 atoms): 350 to 3,023 s each on 16 vCPUs (AMD EPYC, Intel Xeon).", "r²SCAN response to a field in VASP, 4 runs (100 to 103 atoms): 1,113 to 2,575 s each on 16 vCPUs (AMD EPYC, Intel Xeon).", "r²SCAN+rVV10 force constants in VASP, 4 runs (100 to 103 atoms): 650 to 1,456 s each on 16 vCPUs (AMD EPYC).", "r²SCAN+rVV10 elastic constants in VASP, 6 runs (100 to 104 atoms): 898 to 2,102 s each on 16 vCPUs (AMD EPYC, Intel Xeon).", "HSE06 levels in VASP, 4 runs (100 to 103 atoms): 271 to 309 s each on 16 vCPUs (AMD EPYC).", "r²SCAN optical spectrum in VASP, 4 runs (100 to 103 atoms): 517 to 947 s each on 16 vCPUs (AMD EPYC, Intel Xeon)."]}